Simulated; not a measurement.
{"series": "Responses to fields and strains: ZrO2 with 1 Sc on cation sites and 1 X on anion sites, in a cell of 32 formula units, stress-free", "what_changes": "the element X", "about": "These values are gathered from the members' own records, and the series may have further members that aren't given here. A pair of members is compared in the methods that have both. The methods disagree on it if two put it in opposite orders, each by more than any stated margin, and it's otherwise too close to tell if one is within that margin. Signs are counted likewise. A percentage is null where the mean size is within the margin. Agreement between methods doesn't show that they're right.", "quantities": [{"quantity": "the polar phase's mean static permittivity", "methods_and_checks": ["DFT, for one domain at 0 K, from structures that the learned potential PET-MAD proposed. Each functional has its own relaxations. Against measurements, the static permittivity of stress-free cells in r²SCAN+rVV10 had errors of −31 to +145% (8 values) in HfO2 and its alloys and −11 to +27% (6 values) in ZrO2 and its alloys."], "members": [{"member": "F", "r²SCAN+rVV10": 24.6, "r²SCAN": 25.4, "PBEsol": 25.9, "LDA": 24.1, "HSE06": 24.4}, {"member": "Cl", "r²SCAN+rVV10": 25.3, "r²SCAN": 26.3, "PBEsol": 26.6, "LDA": 24.7, "HSE06": 25.2}, {"member": "H", "r²SCAN+rVV10": 24.7, "r²SCAN": 25.5, "PBEsol": 26.0, "LDA": 24.2, "HSE06": 24.4}], "agreement": {"margin": 0.2, "all methods": {"on_each_member's_sign": {"agree": 3, "disagree": 0}, "on_each_pair's_order": {"agree": 2, "disagree": 0, "too_close_to_tell": 1}}, "r²SCAN against r²SCAN+rVV10": {"on_each_member's_sign": {"agree": 3, "disagree": 0}, "on_each_pair's_order": {"agree": 2, "disagree": 0, "too_close_to_tell": 1}, "mean_difference": 0.867, "mean_absolute_difference_as_percent_of_the_mean_size": 3.5, "mean_absolute_difference_in_changes_between_members_as_percent_of_their_mean_size": 28.6}, "PBEsol against r²SCAN+rVV10": {"on_each_member's_sign": {"agree": 3, "disagree": 0}, "on_each_pair's_order": {"agree": 2, "disagree": 0, "too_close_to_tell": 1}, "mean_difference": 1.3, "mean_absolute_difference_as_percent_of_the_mean_size": 5.2, "mean_absolute_difference_in_changes_between_members_as_percent_of_their_mean_size": 0.0}, "LDA against r²SCAN+rVV10": {"on_each_member's_sign": {"agree": 3, "disagree": 0}, "on_each_pair's_order": {"agree": 2, "disagree": 0, "too_close_to_tell": 1}, "mean_difference": -0.533, "mean_absolute_difference_as_percent_of_the_mean_size": 2.1, "mean_absolute_difference_in_changes_between_members_as_percent_of_their_mean_size": 14.3}, "HSE06 against r²SCAN+rVV10": {"on_each_member's_sign": {"agree": 3, "disagree": 0}, "on_each_pair's_order": {"agree": 2, "disagree": 0, "too_close_to_tell": 1}, "mean_difference": -0.2, "mean_absolute_difference_as_percent_of_the_mean_size": 0.8, "mean_absolute_difference_in_changes_between_members_as_percent_of_their_mean_size": 28.6}}}, {"quantity": "the polar phase's e33, in C/m²", "methods_and_checks": ["DFT, for one domain at 0 K, from structures that the learned potential PET-MAD proposed. Each functional has its own relaxations. Signs are for an axis along the polarisation, as counted from the fluorite structure. This quantity wasn't checked against measurements in HfO2 or ZrO2."], "members": [{"member": "F", "r²SCAN+rVV10": -1.58, "r²SCAN": -1.41, "PBEsol": -1.48, "LDA": -1.69, "HSE06": -1.34}, {"member": "Cl", "r²SCAN+rVV10": -1.73, "r²SCAN": -1.6, "PBEsol": -1.64, "LDA": -1.84, "HSE06": -1.58}, {"member": "H", "r²SCAN+rVV10": -1.56, "r²SCAN": -1.38, "PBEsol": -1.47, "LDA": -1.69, "HSE06": -1.31}], "agreement": {"margin": 0.015, "all methods": {"on_each_member's_sign": {"agree": 3, "disagree": 0}, "on_each_pair's_order": {"agree": 2, "disagree": 0, "too_close_to_tell": 1}}, "r²SCAN against r²SCAN+rVV10": {"on_each_member's_sign": {"agree": 3, "disagree": 0}, "on_each_pair's_order": {"agree": 3, "disagree": 0}, "mean_difference": 0.16, "mean_absolute_difference_as_percent_of_the_mean_size": 9.9, "mean_absolute_difference_in_changes_between_members_as_percent_of_their_mean_size": 29.4}, "PBEsol against r²SCAN+rVV10": {"on_each_member's_sign": {"agree": 3, "disagree": 0}, "on_each_pair's_order": {"agree": 2, "disagree": 0, "too_close_to_tell": 1}, "mean_difference": 0.0933, "mean_absolute_difference_as_percent_of_the_mean_size": 5.7, "mean_absolute_difference_in_changes_between_members_as_percent_of_their_mean_size": 5.9}, "LDA against r²SCAN+rVV10": {"on_each_member's_sign": {"agree": 3, "disagree": 0}, "on_each_pair's_order": {"agree": 2, "disagree": 0, "too_close_to_tell": 1}, "mean_difference": -0.117, "mean_absolute_difference_as_percent_of_the_mean_size": 7.2, "mean_absolute_difference_in_changes_between_members_as_percent_of_their_mean_size": 11.8}, "HSE06 against r²SCAN+rVV10": {"on_each_member's_sign": {"agree": 3, "disagree": 0}, "on_each_pair's_order": {"agree": 3, "disagree": 0}, "mean_difference": 0.213, "mean_absolute_difference_as_percent_of_the_mean_size": 13.1, "mean_absolute_difference_in_changes_between_members_as_percent_of_their_mean_size": 58.8}}}, {"quantity": "the polar phase's d33 with its plane clamped, in pm/V", "methods_and_checks": ["DFT, for one domain at 0 K, from structures that the learned potential PET-MAD proposed. Each functional has its own relaxations. Signs are for an axis along the polarisation, as counted from the fluorite structure. This quantity wasn't checked against measurements in HfO2 or ZrO2."], "members": [{"member": "F", "r²SCAN+rVV10": -4.22, "r²SCAN": -3.72, "PBEsol": -4.09, "LDA": -4.54, "HSE06": -3.41}, {"member": "Cl", "r²SCAN+rVV10": -4.83, "r²SCAN": -4.42, "PBEsol": -4.71, "LDA": -5.14, "HSE06": -4.19}, {"member": "H", "r²SCAN+rVV10": -4.17, "r²SCAN": -3.65, "PBEsol": -4.06, "LDA": -4.53, "HSE06": -3.32}], "agreement": {"margin": 0.05, "all methods": {"on_each_member's_sign": {"agree": 3, "disagree": 0}, "on_each_pair's_order": {"agree": 2, "disagree": 0, "too_close_to_tell": 1}}, "r²SCAN against r²SCAN+rVV10": {"on_each_member's_sign": {"agree": 3, "disagree": 0}, "on_each_pair's_order": {"agree": 2, "disagree": 0, "too_close_to_tell": 1}, "mean_difference": 0.477, "mean_absolute_difference_as_percent_of_the_mean_size": 10.8, "mean_absolute_difference_in_changes_between_members_as_percent_of_their_mean_size": 16.7}, "PBEsol against r²SCAN+rVV10": {"on_each_member's_sign": {"agree": 3, "disagree": 0}, "on_each_pair's_order": {"agree": 2, "disagree": 0, "too_close_to_tell": 1}, "mean_difference": 0.12, "mean_absolute_difference_as_percent_of_the_mean_size": 2.7, "mean_absolute_difference_in_changes_between_members_as_percent_of_their_mean_size": 3.0}, "LDA against r²SCAN+rVV10": {"on_each_member's_sign": {"agree": 3, "disagree": 0}, "on_each_pair's_order": {"agree": 2, "disagree": 0, "too_close_to_tell": 1}, "mean_difference": -0.33, "mean_absolute_difference_as_percent_of_the_mean_size": 7.5, "mean_absolute_difference_in_changes_between_members_as_percent_of_their_mean_size": 7.6}, "HSE06 against r²SCAN+rVV10": {"on_each_member's_sign": {"agree": 3, "disagree": 0}, "on_each_pair's_order": {"agree": 2, "disagree": 0, "too_close_to_tell": 1}, "mean_difference": 0.767, "mean_absolute_difference_as_percent_of_the_mean_size": 17.4, "mean_absolute_difference_in_changes_between_members_as_percent_of_their_mean_size": 31.8}}}, {"quantity": "the tetragonal phase's mean static permittivity", "methods_and_checks": ["DFT, for one domain at 0 K, from structures that the learned potential PET-MAD proposed. Each functional has its own relaxations. Against measurements, the static permittivity of stress-free cells in r²SCAN+rVV10 had errors of −31 to +145% (8 values) in HfO2 and its alloys and −11 to +27% (6 values) in ZrO2 and its alloys."], "members": [{"member": "F", "r²SCAN+rVV10": 50.0, "r²SCAN": 59.5, "PBEsol": 53.4, "LDA": 40.6, "HSE06": 55.5}, {"member": "Cl", "note": "In r²SCAN and HSE06 the tetragonal cell has distorted with the cell's own period, and only 45 to 58% of the Hf and Zr that could have eight bonds keep them. That can halve its permittivity. The other methods are in a less distorted form. The tetragonal phase's atoms moved further after its cell was relaxed, which leaves a stress of 1.5 GPa in r²SCAN.", "r²SCAN+rVV10": 62.6, "r²SCAN": 35.8, "PBEsol": 77.3, "LDA": 47.5, "HSE06": 27.8}, {"member": "H", "r²SCAN+rVV10": 47.2, "r²SCAN": 54.9, "PBEsol": 50.0, "LDA": 39.3, "HSE06": 50.9}], "agreement": {"margin": 0.4, "all methods": {"on_each_member's_sign": {"agree": 3, "disagree": 0}, "on_each_pair's_order": {"agree": 1, "disagree": 2}}, "r²SCAN against r²SCAN+rVV10": {"on_each_member's_sign": {"agree": 3, "disagree": 0}, "on_each_pair's_order": {"agree": 1, "disagree": 2}, "mean_difference": -3.2, "mean_absolute_difference_as_percent_of_the_mean_size": 27.5, "mean_absolute_difference_in_changes_between_members_as_percent_of_their_mean_size": 235.7}, "PBEsol against r²SCAN+rVV10": {"on_each_member's_sign": {"agree": 3, "disagree": 0}, "on_each_pair's_order": {"agree": 3, "disagree": 0}, "mean_difference": 6.97, "mean_absolute_difference_as_percent_of_the_mean_size": 13.1, "mean_absolute_difference_in_changes_between_members_as_percent_of_their_mean_size": 77.3}, "LDA against r²SCAN+rVV10": {"on_each_member's_sign": {"agree": 3, "disagree": 0}, "on_each_pair's_order": {"agree": 3, "disagree": 0}, "mean_difference": -10.8, "mean_absolute_difference_as_percent_of_the_mean_size": 20.3, "mean_absolute_difference_in_changes_between_members_as_percent_of_their_mean_size": 46.8}, "HSE06 against r²SCAN+rVV10": {"on_each_member's_sign": {"agree": 3, "disagree": 0}, "on_each_pair's_order": {"agree": 1, "disagree": 2}, "mean_difference": -8.53, "mean_absolute_difference_as_percent_of_the_mean_size": 27.5, "mean_absolute_difference_in_changes_between_members_as_percent_of_their_mean_size": 261.7}}}, {"quantity": "the monoclinic phase's mean static permittivity", "methods_and_checks": ["DFT, for one domain at 0 K, from structures that the learned potential PET-MAD proposed. Each functional has its own relaxations. Against measurements, the static permittivity of stress-free cells in r²SCAN+rVV10 had errors of −31 to +145% (8 values) in HfO2 and its alloys and −11 to +27% (6 values) in ZrO2 and its alloys."], "members": [{"member": "F", "r²SCAN+rVV10": 19.5, "r²SCAN": 19.8, "PBEsol": 20.3, "LDA": 19.2, "HSE06": 19.0}, {"member": "Cl", "r²SCAN+rVV10": 20.2, "r²SCAN": 20.6, "PBEsol": 21.1, "LDA": 19.9, "HSE06": 19.7}, {"member": "H", "r²SCAN+rVV10": 19.4, "r²SCAN": 19.8, "PBEsol": 20.3, "LDA": 19.2, "HSE06": 19.0}], "agreement": {"margin": 0.2, "all methods": {"on_each_member's_sign": {"agree": 3, "disagree": 0}, "on_each_pair's_order": {"agree": 2, "disagree": 0, "too_close_to_tell": 1}}, "r²SCAN against r²SCAN+rVV10": {"on_each_member's_sign": {"agree": 3, "disagree": 0}, "on_each_pair's_order": {"agree": 2, "disagree": 0, "too_close_to_tell": 1}, "mean_difference": 0.367, "mean_absolute_difference_as_percent_of_the_mean_size": 1.9, "mean_absolute_difference_in_changes_between_members_as_percent_of_their_mean_size": 12.5}, "PBEsol against r²SCAN+rVV10": {"on_each_member's_sign": {"agree": 3, "disagree": 0}, "on_each_pair's_order": {"agree": 2, "disagree": 0, "too_close_to_tell": 1}, "mean_difference": 0.867, "mean_absolute_difference_as_percent_of_the_mean_size": 4.4, "mean_absolute_difference_in_changes_between_members_as_percent_of_their_mean_size": 12.5}, "LDA against r²SCAN+rVV10": {"on_each_member's_sign": {"agree": 3, "disagree": 0}, "on_each_pair's_order": {"agree": 2, "disagree": 0, "too_close_to_tell": 1}, "mean_difference": -0.267, "mean_absolute_difference_as_percent_of_the_mean_size": 1.4, "mean_absolute_difference_in_changes_between_members_as_percent_of_their_mean_size": 12.5}, "HSE06 against r²SCAN+rVV10": {"on_each_member's_sign": {"agree": 3, "disagree": 0}, "on_each_pair's_order": {"agree": 2, "disagree": 0, "too_close_to_tell": 1}, "mean_difference": -0.467, "mean_absolute_difference_as_percent_of_the_mean_size": 2.4, "mean_absolute_difference_in_changes_between_members_as_percent_of_their_mean_size": 12.5}}}]}